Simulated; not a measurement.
{"formula": "LuVO4", "space_group": "I4_1/a", "property": "Seebeck coefficient against doping and temperature", "of": {"carriers": "electrons"}, "method": {"name": "Boltzmann equation at a constant relaxation time, on r²SCAN's bands with spin–orbit coupling", "program": "The DFT code and BoltzTraP2 26.3.1"}, "notes": ["BoltzTraP2 interpolated the bands from 104 k-points that symmetry leaves distinct, and misses further points near the edges by about 1 meV.", "Each mass is that of one parabolic band with as many electrons and the same conductivity or Seebeck coefficient.", "The values without an axis are for grains of all orientations side by side.", "While one sign of carrier conducts, the coefficient depends on how the relaxation time changes with energy, and not on its length. The second set of values has scattering in proportion to the density of states, which in doped crystals missed measurements by more, nearly always falling short, and sometimes had the wrong sign.", "Doping only moves the Fermi level in the static crystal's bands, which is crude at 10²¹ per cm³. Phonon drag and polarons are left out, and whether the crystal can be so doped or so heated isn't calculated.", "The remaining notes are on the crystal's structure and ground state.", "A real form can lie above another if it is made at high pressure or temperature. DFT can also misrank two forms, as r²SCAN puts rutile above anatase, and hcp Co above bcc.", "In our tests on thirteen oxides of pentavalent V, the gap in r²SCAN was from 13% narrower than the measured one to 30% wider, and more often wider."], "caution": "Some of these results are doubtful; see the notes after them.", "values": {"net_doping_per_cm3": [1e+18, 1e+19, 1e+20, 1e+21], "seebeck_coefficient_microvolt_per_K": {"300 K": [-618, -421, -229, -81], "600 K": [-724, -526, -331, -159], "900 K": [-791, -592, -396, -210]}, "seebeck_coefficient_with_scattering_by_density_of_states_microvolt_per_K": {"300 K": [-560, -363, -175, -28], "600 K": [-651, -453, -257, -79], "900 K": [-712, -513, -316, -128]}, "seebeck_coefficient_by_axis_microvolt_per_K": {"a": {"300 K": [-619, -421, -229, -83], "600 K": [-726, -528, -332, -161], "900 K": [-792, -594, -396, -210]}, "c": {"300 K": [-616, -419, -226, -69], "600 K": [-712, -514, -318, -144], "900 K": [-783, -585, -388, -205]}}, "conductivity_over_relaxation_time_1e18_per_ohm_m_s": {"300 K": [0.011, 0.11, 1.1, 8.9], "600 K": [0.0086, 0.086, 0.85, 7.1], "900 K": [0.0063, 0.063, 0.62, 5.5]}, "conductivity_over_relaxation_time_by_axis_1e18_per_ohm_m_s": {"a": {"300 K": [0.014, 0.14, 1.4, 12], "600 K": [0.011, 0.11, 1.1, 9.5], "900 K": [0.0083, 0.083, 0.82, 7.4]}, "c": {"300 K": [0.0044, 0.044, 0.43, 3.4], "600 K": [0.0033, 0.032, 0.32, 2.5], "900 K": [0.0023, 0.023, 0.22, 1.9]}}, "fermi_level_above_the_conduction_band_bottom_eV": {"300 K": [-0.12, -0.06, 0.0, 0.12], "600 K": [-0.31, -0.19, -0.07, 0.08], "900 K": [-0.53, -0.35, -0.17, 0.02]}, "conductivity_mass_in_electron_masses": {"300 K": [2.5, 2.5, 2.6, 3.1], "600 K": [3.3, 3.3, 3.3, 3.9], "900 K": [4.5, 4.5, 4.5, 5.1]}, "seebeck_mass_in_electron_masses": {"300 K": [2.6, 2.6, 2.6, 2.8], "600 K": [3.0, 3.0, 3.0, 3.3], "900 K": [3.3, 3.3, 3.4, 3.5]}, "highest_power_factor_over_relaxation_time_1e10_W_per_m_K2_s": {"300 K": 6.8, "600 K": 18, "900 K": 24}, "doping_at_that_power_factor_per_cm3": {"300 K": 3e+20, "600 K": 1e+21, "900 K": 1e+21}, "seebeck_coefficient_at_that_power_factor_microvolt_per_K": {"300 K": -142, "600 K": -159, "900 K": -210}, "gap_of_these_bands_eV": 2.93}, "structure": {"origin_choice": 2, "cell": {"a": 4.97, "c": 10.991}, "sites": [["Lu", "4a", 0, 0.25, 0.125], ["V", "4b", 0, 0.25, 0.625], ["O", "16f", 0.1502, 0.006, 0.2938]], "relaxed_in": "r²SCAN", "starting_structure": "a calculated one from the Materials Project"}, "ground_state": {"method": "r²SCAN", "program": "dft", "energy_above_hull_meV_per_atom": 21, "magnetic_order": "none"}, "notes_on_the_results": {"notes": ["The bands have a gap of 2.93 eV, against a gap of 2.94 eV without spin–orbit coupling.", "Within 0.3 eV of their bottom, the conduction bands have minima at Γ (one valley), at a point near k = (0.54, 0.37, 0.19) (one valley, 0.24 eV higher) and at the zone-boundary point k = (0.5, 0.5, 0) (one valley, 0.27 eV higher). Here k is in the reciprocal axes of the conventional cell. Valleys with a barrier of under 15 meV between them count as one.", "The highest power factor is sought among the dopings of 10¹⁷ to 10²¹ per cm³ that give the coefficient the carriers' own sign, and leave the Fermi level within 0.5 eV of the gap. At 600 and 900 K it is still rising at one of those limits.", "The remaining notes are on the crystal's structure and ground state.", "The crystal's relaxation began in space group C2/c with 12 atoms in the primitive cell, and ended within 0.03 Å of the higher symmetry of space group I4_1/a.", "The crystal lies 21 meV per atom above another structure of this formula, a measured one (COD 9013518) in space group I4_1/amd."], "on_the_method": {"known_error": "In our only tests with gaps over 1 eV in r²SCAN, on three oxides and TiCoSb, whose gaps reach 2.2 eV, it fell short of all 14 measured coefficients, typically by a third."}}, "run_times": {"this_property": ["r²SCAN+SOC single point with band energies, 2 runs (12 atoms, 75 k-points): 11 s (bands at 49 k-points) and 14 s (bands at 75 k-points) on 16 vCPUs (AMD EPYC).", "BoltzTraP2, band interpolation and Boltzmann transport (12 atoms, 16 bands, 104 irreducible k-points): 11 s on 4 vCPUs (Intel Xeon).", "BoltzTraP2, band interpolation and search for valleys (12 atoms, 16 bands, 104 irreducible k-points): 2 s on 4 vCPUs (Intel Xeon).", "Together these used 7.5 vCPU-minutes."]}}